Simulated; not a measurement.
{"formula": "SrZnGe3", "space_group": "I4mm", "property": "orbital make-up of the electronic states", "method": {"name": "r²SCAN, with Löwdin's projections of the states", "program": "our DFT code", "known_error": "In our tests on 61 crystals, our DFT code and VASP agreed within 0.05 eV on a centre and 1 point on a share nine times in ten, but another choice of orbitals often changes a share by 10 to 60% of itself, and typically moves a centre by 0.1 eV, or by 0.3 for an early metal's d and 0.7 for a metal's p."}, "notes": ["Our DFT code projects the states on free atoms' orbitals, made orthogonal by Löwdin's method, and our own script averages over energy, so counts and shares are approximate.", "A shell's centre is the mean energy of the middle 80% of its filled states, over all its element's atoms, and its marks are the means around their 10% and 90% points. Its count includes its share of the bonds, so a formally empty shell has one too.", "In our tests against measurement (in arXiv:1505.05245 and arXiv:2007.11150), r²SCAN put the d states of Zn and Cd 1.6 to 3.2 eV too high.", "Energies are from the Fermi level, and states are counted down to −17 eV. A shell may have gaps between its marks, so its centre is a mean and needn't be a level. Weight in a distant band can pull a mark far out, and the centre too.", "Densities of states are of both spins, and are converged to about 5%, except beside narrow peaks and in dips. Those at the Fermi level are averaged over about 0.1 eV, so beside a steep edge they take in its tail.", "The rest of the states lies in shells that aren't named, such as most elements' outer s, or in no orbital, as between the atoms. Most metals' empty p shells aren't projected on, so their neighbours' counts and shares take in part of that weight.", "The empty d shell of Sr is projected on for the shares, and not for the counts.", "The d shell of Sr is wide enough to take in part of the neighbours' states, so its weight at the Fermi level can be too high."], "structure": {"cell": {"a": 4.673, "c": 9.812}, "sites": [["Sr", "2a", 0, 0, 0], ["Zn", "2a", 0, 0, 0.3666], ["Ge", "2a", 0, 0, 0.622], ["Ge", "4b", 0, 0.5, 0.2492]], "relaxed_in": "r²SCAN", "starting_structure": "a calculated one from the Alexandria database"}, "values": {"filled_shells": {"Zn 3d": {"electrons_per_atom": 9.9, "centre_eV": -7.8, "lower_mark_eV": -8.2, "upper_mark_eV": -7.4}, "Ge 4s": {"electrons_per_atom": 1.6, "centre_eV": -8.42, "lower_mark_eV": -11.6, "upper_mark_eV": -2.8}, "Ge 4p": {"electrons_per_atom": 3.1, "centre_eV": -3.35, "lower_mark_eV": -8.4, "upper_mark_eV": -0.8}}, "states_at_the_fermi_level_per_eV_per_atom": 0.31, "mean_states_per_eV_per_atom_in_ranges_from_the_fermi_level": {"−1.5 to 0 eV": 0.32, "−0.3 to 0 eV": 0.31, "0 to 0.3 eV": 0.29, "0 to 1.5 eV": 0.33}, "shares_at_the_fermi_level_percent": {"Ge 4p": 67, "Sr 4d": 11, "Ge 4s": 11, "Zn 3d": 1, "the rest": 10}, "states_at_the_fermi_level_per_eV_per_atom_of_its_element": {"Sr 4d": 0.17, "Zn 3d": 0.015, "Ge 4s": 0.057, "Ge 4p": 0.34}}, "ground_state": {"method": "r²SCAN", "program": "our DFT code", "energy_above_hull_meV_per_atom": 92, "magnetic_order": "none"}, "notes_on_the_results": {"notes": ["Within 1.5 eV of the Fermi level the density of states, per eV and atom and averaged over about 0.1 eV, is highest (0.49) at +1.45 eV. Within 1.5 eV of the Fermi level it is lowest (0.24) at +0.40 eV."]}, "run_times": {"this_property": ["Our DFT code, r²SCAN single point with density of states, 2 runs (5 atoms, 9×9×9 k-mesh, 16×16×16 k-mesh for the density of states): 1.8 to 2.1 min each on 4 vCPUs (Intel Xeon).", "Of these, the runs added for the analysis of the shells (methods run: r²SCAN) used 8.6 vCPU-minutes.", "Of these, the runs added for the analysis of the Fermi level (methods run: r²SCAN) used 7.3 vCPU-minutes.", "A calculation may also rest on runs that weren't added for it."]}}